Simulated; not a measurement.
{"formula": "Mg3UN4", "space_group": "I4/mmm", "property": "band gap", "method": {"name": "HSE06, without phonons or spin–orbit coupling, but for the values that name the coupling", "program": "dft", "known_error": "In our three tests on gaps that end in an empty f level, HSE06 without spin–orbit coupling lay 0 to 1.1 eV above the measured optical gap."}, "notes": ["HSE06's band edges were sought on its k-mesh, at points where the ground state's bands lie at or near their edges, and where its own levels pointed to a narrower gap. So a place that symmetry doesn't fix is usually taken from those bands, and is only rough.", "The change that spin–orbit coupling makes to the gap is from HSE06 made self-consistent with it.", "Coordinates of k are in the reciprocal axes of the conventional cell.", "The remaining notes are on the crystal's structure and ground state.", "In our tests against measurement, r²SCAN bound U₂N₃ too strongly, by 0.12 to 0.15 eV per atom, though it had UN's formation energy right."], "structure": {"cell": {"a": 4.571, "c": 8.741}, "sites": [["Mg", "2a", 0, 0, 0], ["Mg", "4d", 0, 0.5, 0.25], ["U", "2b", 0, 0, 0.5], ["N", "4c", 0, 0.5, 0], ["N", "4e", 0, 0, 0.2669]], "relaxed_in": "r²SCAN", "starting_structure": "a calculated one, made by putting other elements into a structure from the Materials Project or the Crystallography Open Database and relaxing it with the learned potential PET-OMat"}, "values": {"band_gap_eV": 2.67, "gap_type": "indirect", "valence_top_at": "near k = (0.14, 0, 1)", "conduction_bottom_at": "zone-boundary point k = (0.5, 0.5, 0)", "least_direct_gap_eV": 2.88, "least_direct_gap_at": "near k = (0.14, 0, 1)", "band_gap_with_spin_orbit_eV": 2.22, "least_direct_gap_with_spin_orbit_eV": 2.75}, "ground_state": {"method": "r²SCAN", "program": "dft", "energy_above_hull_meV_per_atom": 0, "band_gap_eV": 1.28, "band_gap_with_spin_orbit_eV": 0.94, "magnetic_order": "none"}, "run_times": {"this_property": ["HSE06 single point with band energies, 2 runs (8 atoms): 18 s (75 k-points, bands at 3 k-points) and 37 s (147 k-points, bands at 4 k-points) on 16 vCPUs.", "HSE06+SOC single point with band energies (8 atoms, 75 k-points, bands at 3 k-points): 81 s on 16 vCPUs (Intel Xeon).", "Together these used 36 vCPU-minutes."]}}